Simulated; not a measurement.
{"formula": "K5PPo", "space_group": "P4/mmm", "property": "relaxed structure and formation energy", "method": {"name": "r²SCAN+rVV10", "program": "our DFT code", "known_error": "On compounds with a large volume per atom in our tests, it missed measured formation enthalpies by 0.06 eV per atom and volumes by 1.7% on average."}, "notes": ["A learned potential took the relaxation's first steps, and DFT finished it. No distortion of lower symmetry was looked for, except any that an order of spins or orbitals brings, so the crystal may be unstable against one.", "The values with spin–orbit coupling rest on a further run, with no atom moved. All the others leave it out. In our tests on six compounds, our DFT code and VASP differed by 0.01 eV per atom on average in the coupling's effect on the formation energy.", "The hull is built from a list of measured and predicted phases of these elements, in the same method. Most of those were relaxed by a learned potential and then loosely by DFT, which in a few left the potential's cell as it was.", "Without spin–orbit coupling, which lowers free atoms of Tl, Pb, Bi and Po, the cohesive energy is too high.", "The density takes Po's mass number as 209.", "A label such as K1 counts that element's sites, in the structure's order.", "Our list of phases has no other structure of this formula, so none was compared.", "Nearly all the compounds of Po from which the hull is built are copies of like elements' compounds, so a missing competing phase is likelier than usual.", "Polonium has no stable isotope, so this crystal is radioactive.", "Without spin–orbit coupling, the gap in r²SCAN+rVV10 of a compound of Pb, Bi or Po can be far wider than the real one, as it is in PbTe and Bi₂Te₃."], "caution": "Some of these results are doubtful; see the notes after them.", "structure": {"cell": {"a": 5.548, "c": 8.527}, "sites": [["K", "1a", 0, 0, 0], ["K", "4i", 0, 0.5, 0.3014], ["P", "1b", 0, 0, 0.5], ["Po", "1c", 0.5, 0.5, 0]], "relaxed_in": "r²SCAN+rVV10", "before_relaxation": {"source": "a guess, made by putting other elements into another crystal's structure, with its cell estimated from like compounds, by learned potentials and a fit to DFT's volumes", "space_group": "P4/mmm", "cell": {"a": 5.568, "c": 8.654}, "sites": [["K", "1a", 0, 0, 0], ["K", "4i", 0, 0.5, 0.3024], ["P", "1b", 0, 0, 0.5], ["Po", "1c", 0.5, 0.5, 0]]}}, "values": {"formation_energy_eV_per_atom": -0.674, "energy_above_hull_meV_per_atom": 0, "cohesive_energy_eV_per_atom": 2.19, "band_gap_eV": 0.59, "gap_is_direct": false, "least_direct_gap_eV": 0.62, "density_g_per_cm3": 2.75, "volume_Å3_per_atom": 37.5, "magnetic_order": "none", "formation_energy_with_spin_orbit_eV_per_atom": -0.644, "band_gap_with_spin_orbit_eV": 0.59, "least_direct_gap_with_spin_orbit_eV": 0.62, "dimensions_of_bonding": 3, "is_polar": false, "nearest_neighbours_Å": {"K–P": 3.25, "K–K": 3.39, "K–Po": 3.78}, "neighbours": {"K1": "8 K at 3.78 Å and 4 Po at 3.92 Å", "K2": "2 P at 3.25 Å, 3 K (1 at 3.39 and 2 at 3.78 Å) and 2 Po at 3.78 Å", "P": "8 K at 3.25 Å [PK₈ cube]", "Po": "12 K (8 at 3.78 and 4 at 3.92 Å) [cuboctahedron]"}, "lowest_mixture_of_other_formulas": [{"formula": "K3P", "space_group": "P6_3/mmc", "share_of_atoms": 0.571, "formation_energy_eV_per_atom": -0.36, "structure_is_from": "the Materials Project"}, {"formula": "K2Po", "space_group": "Pnma", "share_of_atoms": 0.429, "formation_energy_eV_per_atom": -1.07, "structure_is_by_analogy": true}], "energy_above_that_mixture_meV_per_atom": -10}, "notes_on_the_results": {"notes": ["With a gap as narrow as this crystal's, r²SCAN+rVV10 can put the wrong valley lowest, as it does in Ge.", "The formation energy is relative to bcc K, black P (measured enthalpies usually start from red P or else from white P, which lies higher) and simple cubic Po.", "The relaxed crystal is itself among the listed phases, one built by analogy with a form of K₅PTe.", "No moments survive from a start with parallel spins.", "The band gap is indirect, from M to Γ. The least direct gap lies at Γ.", "Spin–orbit coupling changes the gap by at most a third, and on average narrows the direct gaps by under a third of the least one, so the bands are taken not to be inverted by it."]}, "run_times": {"relaxation_and_ground_state": ["The learned potential PET-MAD, first guess at the structure, which DFT may not use (7 atoms): 10 s on 4 vCPUs (AMD EPYC).", "Our DFT code, r²SCAN+rVV10 single point, 2 runs (7 atoms): 21 s (75 k-points) and 34 s (36 k-points, spin-polarised) on 4 vCPUs (Intel Xeon).", "Our DFT code, r²SCAN+rVV10 relaxation (7 atoms, 64 k-points, 11 steps): 2.4 min on 4 vCPUs (Intel Xeon).", "Our DFT code, r²SCAN+rVV10 relaxation (7 atoms, 150 k-points, 2 steps): 13 s on 16 vCPUs (Intel Xeon).", "Our DFT code, r²SCAN+rVV10 single point with band energies (7 atoms, 96 k-points, bands at 79 k-points): 14 s on 16 vCPUs (Intel Xeon).", "Our DFT code, r²SCAN+rVV10 single point with band energies, 2 runs (7 atoms, 96 k-points): 18 s (bands at 6 k-points) and 23 s (bands at 26 k-points) on 4 vCPUs (Intel Xeon).", "Our DFT code, r²SCAN+rVV10+SOC single point with band energies, 2 runs (7 atoms, 75 k-points): 24 s (bands at 10 k-points) and 2.3 min (with a search for the band edges over many further k-points) on 16 vCPUs (Intel Xeon).", "Together these used 68 vCPU-minutes."]}}